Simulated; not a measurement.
{"formula": "TaCo2B", "space_group": "P2_1/c", "property": "pair of antisites", "of": {"defect": "B and Co on each other's sites", "charge": 0}, "method": {"name": "r²SCAN supercell, relaxed in a fixed cell", "program": "dft", "known_error": "It wasn't checked against measurement; in our tests larger cells changed it by up to 0.52 eV, and may change it by more where the two atoms aren't neighbours or leave their sites."}, "notes": ["Two nearby atoms of unlike elements, from among B, Co and Ta, were exchanged in an antiferromagnetic supercell of 64 atoms that repeats every 8.9 Å, and all atoms were relaxed in the fixed cell.", "An element's sites are numbered in the order in which the structure lists them.", "The values leave out spin–orbit coupling.", "The remaining notes are on the crystal's structure and ground state.", "r²SCAN puts the magnetic metals Cr, Fe and Co too low in energy beside many of their compounds, so one that has been made can seem unstable, most of all where that element is among its competing phases.", "r²SCAN can give a metal moments that are too large, or that the real one lacks, and can choose the wrong order."], "caution": "Some of these results are doubtful; see the notes after them.", "values": {"energy_to_exchange_two_nearby_atoms_eV": 3.14}, "structure": {"cell": {"a": 4.576, "b": 6.387, "c": 6.232, "beta": 110.31}, "sites": [["Ta", "4e", 0.1165, 0.2328, 0.0286], ["Co", "4e", 0.2843, 0.556, 0.8464], ["Co", "4e", 0.3038, 0.5555, 0.3009], ["B", "4e", 0.4505, 0.7247, 0.6145]], "relaxed_in": "r²SCAN", "starting_structure": "a calculated one from the Materials Cloud three-dimensional crystals database, as copied in the data set Massive Atomic Diversity"}, "ground_state": {"method": "r²SCAN", "program": "dft", "energy_above_hull_meV_per_atom": 27, "magnetic_order": "antiferromagnetic"}, "notes_on_the_results": {"notes": ["Those differ slightly, which adds to the error of any difference between the runs, and can by itself fail a check.", "The cheapest pair that stays exchanged is B–Co1 (2.12 Å), whose exchange takes 3.14 eV.", "The mean distance to the atoms that were nearest to each site goes from 2.11 to 2.24 Å with Co on B's site (1 B and 4 Co, which end at 2.02 to 2.34 Å) and from 2.20 to 2.09 Å with B on Co1's site (2 Co and 1 B, which end at 1.88 to 2.36 Å).", "The exchanged atoms' moments: Co −1.2 μB, against −1.2 on its own site. Each is counted in a sphere whose size follows the atom's shortest bond, so part of a change can come from that. It has a net moment of 0.35 μB.", "A learned potential (PET-OMat) gave DFT its first guesses, and found no other low minimum by pushing the atoms around this pair, leaving aside any in which it goes back. Also relaxed: B–Co1 (2.15 Å), 0.03 eV higher; B–Co1 (2.14 Å), 0.07 eV higher; B–Co1 (2.10 Å), 0.11 eV higher; B–Co2 (2.08 Å), 0.13 eV higher; Co1–Ta (2.60 Å), 0.14 eV higher; Co1–Ta (2.61 Å), 0.20 eV higher; B–Co2 (2.07 Å), 0.21 eV higher; Co1–Ta (2.62 Å), 0.22 eV higher; another Co1–Ta (2.60 Å), 0.24 eV higher; another B–Co2 (2.08 Å), 0.25 eV higher; B–Co2 (2.09 Å), 0.25 eV higher; Co1–Ta (2.67 Å), 0.26 eV higher; and 25 more. Part of that comparison is only on the relaxation's coarser k-points. The calculation didn't finish for B–Ta (2.43 Å), a second starting structure for another B–Ta (4.51 Å) and a second starting structure for B–Ta (3.96 Å), which might be lower. Another B–Ta (2.43 Å), a third B–Ta (2.43 Å) and a fourth B–Ta (2.43 Å) don't count, since on relaxing one of the two atoms goes back to its own site. Further pairs were relaxed only with that potential, which puts another B–Ta (3.97 Å), B–Ta (3.26 Å) and B–Ta (3.25 Å) higher, though it can misrank them."]}, "run_times": {"this_property": ["The learned potential PET-OMat, relaxations of a supercell with an antisite pair, 2 runs (64 atoms): 70 s (34 defect positions) and 2.1 min (9 defect positions) on 16 vCPUs.", "r²SCAN relaxation in a fixed cell, 46 runs (64 atoms, 3×3×3 k-mesh, spin-polarised): from 89 s (5 steps) to 34 min (24 steps) on 16 vCPUs, summing to 5.1 h.", "r²SCAN single point, 96 runs (spin-polarised): from 23 s (32 atoms, 54 k-points) to 24 min (64 atoms, 240 k-points) on 16 vCPUs, summing to 6.6 h.", "r²SCAN relaxation in a fixed cell, 6 runs (64 atoms, 3×3×3 k-mesh, spin-polarised): from 31 min (8 steps) to 2.2 h (9 steps) on 16 vCPUs, summing to 7.6 h.", "r²SCAN single point (64 atoms, 3×3×3 k-mesh, spin-polarised): 27 min on 16 vCPUs (Intel Xeon).", "r²SCAN relaxation in a fixed cell, with its SCF unconverged, 3 runs (64 atoms, 3×3×3 k-mesh, spin-polarised): from 33 min to 1.9 h (6 steps) on 16 vCPUs (Intel Xeon), summing to 3.8 h.", "r²SCAN relaxation in a fixed cell, unfinished, 3 runs (64 atoms, 3×3×3 k-mesh, spin-polarised): 7.5 h each on 32 vCPUs (Intel Xeon), summing to 23 h.", "Together these used 1098 vCPU-hours.", "Its runs, timed or not, include those on the perfect crystal."]}}